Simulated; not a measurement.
{"formula": "CaO", "space_group": "Fm-3m", "property": "the electronic and static permittivities, Born charges and optical vibrations at Γ", "method": {"name": "the dielectric response, starting from the crystal as relaxed in revPBE", "program": "our DFT code", "run_in": "revPBE", "as_run": ["Our DFT code calculated the response to a field and the vibrations at Γ by perturbation theory in revPBE, for the relaxed crystal."], "by_quantity": ["birefringence: revPBE, of the electrons alone, at long wavelengths; in size", "refractive index: revPBE, of the electrons alone, at long wavelengths"], "in_general": "Perturbation theory gives the electronic permittivity and, except in most magnets, the Born charges. Where it can't take the ground state's functional, another stands in. Harmonic vibrations give the ions' part. Against measurements, r²SCAN's electronic permittivity was typically 5% off (HSE06's 2%), at worst 31% high or 66% low, and the top frequency 3%. Across 120 crystals, r²SCAN's static permittivity was typically 4% off below 20, and 21% above. Our DFT code gives the electrons' response and force constants. A repeat uses VASP. Our own scripts take slopes where runs give only forces or Berry phases, impose symmetry and sum rules, find the modes, and apply Gonze and Lee's formulas."}, "notes": ["Our DFT code calculated the response to a field and the vibrations at Γ by perturbation theory in revPBE, for the relaxed crystal."], "structure": {"cell": {"a": 4.874}, "sites": [["Ca", "4a", 0, 0, 0], ["O", "4b", 0.5, 0.5, 0.5]], "relaxed_in": "revPBE", "starting_structure": "a measured one from the Crystallography Open Database"}, "values": {"electronic_permittivity": 3.75, "static_permittivity": 18.0, "refractive_index": 1.937, "birefringence": 0, "lowest_optical_vibration_at_Γ_in_cm⁻¹": 240, "highest_vibration_at_Γ_without_the_longitudinal_shift_in_cm⁻¹": 240, "highest_vibration_at_Γ_with_the_longitudinal_shift_in_cm⁻¹": 526}, "notes_on_the_results": {"notes": ["Electronic permittivity ε∞, with the ions held: 3.75. Well below the gap and above the vibrations, the mean gives a refractive index of 1.937.", "Born charges in e, as means over directions: Ca +2.35, O −2.35.", "Static permittivity, with the ions free and the cell held: 18.0. The ions' part comes from the vibration at 240 cm⁻¹, whose kinetic energy is 71% O and 29% Ca.", "Optical vibrations at Γ, without the longitudinal shift, in cm⁻¹: 240* (×3). Those marked * are infrared-active. With the field that a long polar wave brings, the highest frequency in any direction is 526 cm⁻¹."]}, "run_times": {"this_calculation": ["Our DFT code, revPBE DFPT Γ-point phonons, permittivity and Born charges with their ground state (2 atoms, 7×7×7 k-mesh, 8×8×8 k-mesh for the field's response in a reduced basis): 6 s on 4 vCPUs (Intel Xeon)."]}}